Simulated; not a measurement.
{"formula": "Sr3Fe2O8", "space_group": "R-3m", "property": "altermagnetism and spin splitting", "method": {"name": "r²SCAN+U (U = 2.5 eV on Fe)", "program": "dft", "known_error": "Its classing of a given order agreed with a second analysis for all 137 antiferromagnets in our tests, so it is as sure as the calculated order and structure."}, "notes": ["The remaining notes are on the crystal's structure and ground state.", "In our tests on oxides, the gap in r²SCAN with a U missed measured ones by 0.5 eV on average, and was about as often too wide as too narrow.", "r²SCAN+U can choose the wrong magnetic order, or give one to a crystal that really has none."], "values": {"is_altermagnet": false, "largest_spin_moment_within_a_sphere_μB": 2.37}, "structure": {"cell": {"a": 5.415, "c": 20.92}, "sites": [["Sr", "3a", 0, 0, 0], ["Sr", "6c", 0, 0, 0.2052], ["Fe", "6c", 0, 0, 0.4034], ["O", "6c", 0, 0, 0.3203], ["O", "18h", 0.1668, 0.8332, 0.1025]], "relaxed_in": "r²SCAN+U (U = 2.5 eV on Fe)", "starting_structure": "a calculated one from the Alexandria database"}, "ground_state": {"method": "r²SCAN+U", "program": "dft", "energy_above_hull_meV_per_atom": 156, "magnetic_order": "antiferromagnetic"}, "notes_on_the_results": {"notes": ["In the calculated order, spins are opposed in all of the Fe–Fe pairs at 4.04 Å and in all at 4.29 Å. The real crystal's pattern can be another.", "It isn't an altermagnet, since an inversion takes one spin's atoms to the other's, which makes the two spins' bands the same at every k-point. None of the orders that were searched is one."]}}